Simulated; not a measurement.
{"formula": "K2NpS4", "space_group": "I4/mmm", "property": "magnetic ground state among collinear orders", "method": {"name": "r²SCAN+rVV10", "program": "dft", "known_error": "On compounds of Ce, Yb and the actinides in our tests, it told rightly whether a magnet has a net moment or is an antiferromagnet in 29 of 41, and gave moments to 30 of 43 that have no magnetic order."}, "notes": ["The moments are spins alone, and a site's is that within a sphere whose radius is about 0.4 of its atom's shortest bond.", "A label such as S2 counts that element's sites, in the structure's order.", "The values with spin–orbit coupling rest on a further run, with no atom moved and the spins started along c. All the others leave it out. A small change in an actinide's spin doesn't show that the coupling matters little.", "A partly filled 5f shell has several states in r²SCAN, and a calculation can end in one that is up to 0.1 eV per atom above the lowest, with another gap and another ranking of the magnetic orders.", "The moments on neptunium are the spins alone, without the orbital moment, which opposes the spin and is usually as large or larger. The real moments on neptunium, and their order, may be quite different, or they may vanish.", "The fillings of the 5f orbitals in these states weren't compared, so some of the difference between them may not be a coupling of the spins.", "r²SCAN puts the filled 5f levels of neptunium too high and the empty ones too low, so the real gap may be much wider than r²SCAN's.", "The ground state's two gaps alone don't show whether spin–orbit coupling has inverted the bands.", "With spin–orbit coupling a gap in r²SCAN+rVV10 is usually too narrow, unless the bands are inverted, so it needn't be nearer the real one than the gap without."], "caution": "Some of these results are doubtful; see the notes after them.", "structure": {"cell": {"a": 5.104, "c": 15.663}, "sites": [["K", "4e", 0, 0, 0.3576], ["Np", "2a", 0, 0, 0], ["S", "4c", 0, 0.5, 0], ["S", "4e", 0, 0, 0.1552]], "relaxed_in": "r²SCAN+rVV10", "starting_structure": "a calculated one from the Alexandria database"}, "values": {"magnetic_order": "antiferromagnetic", "kind_of_order_is_decided_in_this_method": true, "net_moment_μB_per_formula_unit": 0.0, "site_moments_μB": {"Np": [1.51, -1.51], "S2": [0.12, -0.12]}, "with_spin_orbit": {"sizes_of_spin_moments_μB": {"Np": 1.36}}, "without_it_on_the_same_k_points": {"sizes_of_spin_moments_μB": {"Np": 1.51}}, "list_of_orders": [{"order": "the ground state's order (spins opposed in all of the Np–Np pairs at 5.11 Å and half at 8.63 Å)", "energy_meV_per_magnetic_atom": -19.7}, {"order": "spins opposed in half of the Np–Np pairs at 5.11 Å and half at 8.63 Å", "energy_meV_per_magnetic_atom": -7.7}, {"order": "parallel spins", "energy_meV_per_magnetic_atom": 0}, {"order": "spins opposed in none of the Np–Np pairs at 5.11 Å and all at 8.63 Å", "energy_meV_per_magnetic_atom": 1.4}]}, "ground_state": {"method": "r²SCAN+rVV10", "program": "dft", "energy_above_hull_meV_per_atom": 169}, "notes_on_the_results": {"notes": ["By their coarse meshes of k-points, the list's energies can be several meV off.", "Spins are opposed in all of the Np–Np pairs at 5.10 Å and in none at 7.22 Å. The spins form alternating (110) layers, 3.6 Å apart. The pairs that S bridges at over 140° are Np–S–Np at 5.10 Å (180°), all opposed.", "This is the lowest state found from five collinear starts. The list's distances and energies, per Np, are from rougher runs with fewer k-points, on the structure relaxed from parallel spins. With the two compared states relaxed and with the full k-points, this state lies 21 meV per Np below parallel spins. The list leaves out the state without moments, which lies at +786. In the list, the states at 0 and +1.4 are metals."]}}